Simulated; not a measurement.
{"series": "Knocking F, kicked with any ligands of its own, off fluorinated monoclinic HfO₂(001), with 7.6 bridging F per nm², along the normal, after a modification (added HF)", "what_changes": "the coverage, and with it the site", "about": "These values are gathered from the members' own records, and the series may have further members that aren't given here. A pair of members is compared in the methods that have both. The methods disagree on it if two put it in opposite orders, each by more than any stated margin, and it's otherwise too close to tell if one is within that margin. Signs are counted likewise. A percentage is null where the mean size is within the margin. Agreement between methods doesn't show that they're right.", "quantities": [{"quantity": "the least kick that takes it off, in eV", "methods_and_checks": ["Molecular dynamics in r²SCAN in VASP, on few k-points, with each threshold found to within 3%. Where surfaces are compared, each has one site, chosen for its few bonds to the host, and beside a foreign atom if any is. It needn't be the easiest site. A group's atoms all get the same velocity, and the threshold for a recoil of just one of them could be quite different. A sample was searched again in other functionals. Three thresholds in r²SCAN were checked against electron-beam damage. A threshold's largest part is the energy to free an atom, which was checked by 24 elements' cohesive energies, without zero-point or spin–orbit terms. In r²SCAN those are a mean of 0.36 eV (6%) off, and the differences between elements 0.51 eV (25%), of which 94% have the right sign. The three thresholds meet the marks that were set beforehand, and those differences miss theirs, of 20%. Neither check has a surface of this sort, so it's unchecked."], "members": [{"member": "none: F from atom 100, with 2 bonds to Hf", "note": "Its own record lists doubts.", "r²SCAN": 8.29}, {"member": "1 in the cell, or 0.9 per nm²: F from atom 104, with 1 bond to Hf", "note": "Its own record lists doubts.", "r²SCAN": 8.02}]}, {"quantity": "the frozen removal energy, in eV", "methods_and_checks": ["In VASP, on few k-points. The energy to take the kicked atoms far away with every atom frozen, theirs and the slab's, as single points on the r²SCAN structure. The slab and the free atoms are each neutral, and each the lowest that a few starting spins led to. The other methods start from r²SCAN's electronic states, and only rVV10 has long-range dispersion. Nothing relaxes, so it's more than a desorption energy. It can't be measured."], "members": [{"member": "none: F from atom 100, with 2 bonds to Hf", "note": "Its own record lists doubts.", "r²SCAN": 7.33, "r²SCAN+rVV10": 7.41, "PBEsol": 7.58, "RPBE": 6.78, "HSE06": 7.09}, {"member": "1 in the cell, or 0.9 per nm²: F from atom 104, with 1 bond to Hf", "note": "Its own record lists doubts.", "r²SCAN": 7.25, "r²SCAN+rVV10": 7.3, "PBEsol": 7.53, "RPBE": 6.9, "HSE06": 7.04}], "agreement": {"margin": 0.1, "all methods": {"on_each_member's_sign": {"agree": 2, "disagree": 0}, "on_each_pair's_order": {"agree": 0, "disagree": 1}}, "r²SCAN+rVV10 against r²SCAN": {"on_each_member's_sign": {"agree": 2, "disagree": 0}, "on_each_pair's_order": {"agree": 0, "disagree": 0, "too_close_to_tell": 1}, "mean_difference": 0.065, "mean_absolute_difference_as_percent_of_the_mean_size": 0.9, "mean_absolute_difference_in_changes_between_members_as_percent_of_their_mean_size": null}, "PBEsol against r²SCAN": {"on_each_member's_sign": {"agree": 2, "disagree": 0}, "on_each_pair's_order": {"agree": 0, "disagree": 0, "too_close_to_tell": 1}, "mean_difference": 0.265, "mean_absolute_difference_as_percent_of_the_mean_size": 3.6, "mean_absolute_difference_in_changes_between_members_as_percent_of_their_mean_size": null}, "RPBE against r²SCAN": {"on_each_member's_sign": {"agree": 2, "disagree": 0}, "on_each_pair's_order": {"agree": 0, "disagree": 0, "too_close_to_tell": 1}, "mean_difference": -0.45, "mean_absolute_difference_as_percent_of_the_mean_size": 6.2, "mean_absolute_difference_in_changes_between_members_as_percent_of_their_mean_size": null}, "HSE06 against r²SCAN": {"on_each_member's_sign": {"agree": 2, "disagree": 0}, "on_each_pair's_order": {"agree": 0, "disagree": 0, "too_close_to_tell": 1}, "mean_difference": -0.225, "mean_absolute_difference_as_percent_of_the_mean_size": 3.1, "mean_absolute_difference_in_changes_between_members_as_percent_of_their_mean_size": null}}}]}